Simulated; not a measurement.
{"formula": "Mg2Ni3Ir", "space_group": "R-3m", "property": "magnetic moments under pressure", "method": {"name": "r²SCAN, from cells of slightly less and more volume with the shape and atoms relaxed, at 0 K", "program": "dft", "known_error": "In our tests of r²SCAN on three strongly magnetic metals, the net moment's fall with pressure was within 12% of the measured one in two of them, but three times too small in YFe₂, and in 29 crystals whose d ln m/d ln V was 1 or more, another meta-GGA found no magnetic order in half, and typically differed by a factor of two in the rest."}, "notes": ["The values leave out spin–orbit coupling."], "caution": "The crystal's structure or ground state is in some doubt; see the notes after the results.", "values": {"log_moment_slope_with_log_volume": 12.5, "hydrostatic_bulk_modulus_GPa": 155}, "structure": {"cell": {"a": 4.786, "c": 12.346}, "sites": [["Mg", "6c", 0, 0, 0.3758], ["Ni", "9d", 0.5, 0, 0.5], ["Ir", "3a", 0, 0, 0]], "relaxed_in": "r²SCAN", "starting_structure": "a calculated one from the Alexandria database"}, "ground_state": {"method": "r²SCAN", "program": "dft", "energy_above_hull_meV_per_atom": 32, "magnetic_order": "ferromagnetic", "kind_of_order_is_decided_in_this_method": false}, "notes_on_the_results": {"notes": ["With 2% less and more volume (steps of 0.02 in ln V), and the shape and atoms relaxed, in the same magnetic order, the pressure changes by +3.23 and −2.96 GPa, which is a bulk modulus of 155 GPa. Each 1% of volume changes a by 0.37% and c by 0.26%.", "The integral of the spin density's size, which is 0.10 μB per atom, changes by −28.34% when squeezed and by +21.52% when stretched, so d ln m/d ln V is 12.46. The net moment changes by −0.127 and +0.096 μB per formula unit.", "The remaining notes are on the crystal's structure and ground state.", "The crystal lies 32 meV per atom above another structure of this formula, one built by analogy with a form of Mg₂IrAl₃, in space group P6_3/mmc.", "The magnetic order is undecided, since the lowest states are too close to rank with confidence. DFT often gives a metal weak moments that the real one lacks, so this one's may not be real."]}, "run_times": {"this_property": ["r²SCAN relaxation in a fixed cell, 5 runs (6 atoms, 11×11×11 k-mesh, spin-polarised): from 10 s (1 step) to 19 s (3 steps) on 16 vCPUs (AMD EPYC), summing to 76 s."]}}